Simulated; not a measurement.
{"formula": "Ag2MnF6", "space_group": "P4_2/mnm", "property": "Bader charges", "method": {"name": "r²SCAN+U (U = 1.7 eV on Mn), with Bader's analysis of the density", "program": "our DFT code", "known_error": "In our tests on over 100 crystals, our DFT code's and VASP's mean charges of an element differed by 0.01 e in the median, and by about 0.3 e at most, in perchlorates, where our DFT code's match a calculation with all the electrons."}, "notes": ["A Bader charge is not an oxidation state: in a salt it's usually smaller, and in an alloy it also counts how the atoms share the space.", "Our own script averages the atoms' charges, and gives any maximum of the density on a bond between two like atoms of a non-metal or metalloid to those atoms.", "The remaining notes are on the crystal's structure and ground state.", "In our tests on five chlorides and bromides, the gap in r²SCAN with a U was up to 1.5 eV too narrow. We have tested no fluoride, whose gap may be several eV too narrow.", "r²SCAN+U can choose the wrong magnetic order, or give one to a crystal that really has none."], "values": {"mean_charges_e": {"Ag": 0.89, "Mn": 2.23, "F": -0.67}, "mean_basin_volumes_Å3": {"Ag": 19.6, "Mn": 6.4, "F": 14.2}}, "structure": {"cell": {"a": 5.097, "c": 10.117}, "sites": [["Ag", "4e", 0, 0, 0.3409], ["Mn", "2a", 0, 0, 0], ["F", "4f", 0.2529, 0.2529, 0], ["F", "8j", 0.3241, 0.3241, 0.369]], "relaxed_in": "r²SCAN+U (U = 1.7 eV on Mn)", "starting_structure": "a calculated one from the Alexandria database"}, "ground_state": {"method": "r²SCAN+U", "program": "our DFT code", "energy_above_hull_meV_per_atom": 0, "magnetic_order": "ferromagnetic"}, "run_times": {"this_property": ["Our DFT code, r²SCAN+U single point with Bader charges (18 atoms, 144 k-points, spin-polarised): 62 s on 4 vCPUs (AMD EPYC)."]}}